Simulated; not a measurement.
{"formula": "LiMnGe2O6", "space_group": "C2/c", "property": "effective masses", "method": {"name": "r²SCAN+U without spin–orbit coupling or phonons, as the bare bands' conductivity masses, averaged over each edge's carriers at 300 K", "program": "The DFT code and BoltzTraP2 26.3.1"}, "notes": ["A carrier's mass is the harmonic mean over directions.", "The distance to the next band is the least at one k-point, among the states within 0.1 eV of the edge.", "The moments are held in their order, which a real crystal may have lost at 300 K. Another order, even of nearly the same energy, can halve or double a heavy mass.", "These masses can depend strongly on the U, and with the same U two codes differed by a quarter in one of our tests. Real carriers in such a crystal may hop as small polarons, which are left out.", "Coordinates of k are in the reciprocal axes of the conventional cell.", "The remaining notes are on the crystal's structure and ground state.", "In our tests on oxides, the gap in r²SCAN with a U missed measured ones by 0.5 eV on average, and was about as often too wide as too narrow.", "r²SCAN+U can choose the wrong magnetic order, or give one to a crystal that really has none."], "caution": "Some of these results are doubtful; see the notes after them.", "values": {"electron_mass_mₑ": 1.3, "electron_masses_by_direction_mₑ": {"along a": 0.73, "along b": 1.0, "normal to the ab plane": 32}, "electron_density_of_states_mass_mₑ": 2.2, "effective_density_of_conduction_states_at_300_K_per_cm3": 8.3e+19, "conduction_bottom_at": "zone-boundary point k = (0, 0, 0.5)", "distance_to_the_next_conduction_band_of_its_spin_eV": 1.55, "hole_mass_mₑ": 6.3, "hole_masses_by_direction_mₑ": {"at 8° from a": 3.8, "along b": 5.9, "at 8° from the normal to the ab plane": 22}, "hole_density_of_states_mass_mₑ": 8.4, "effective_density_of_valence_states_at_300_K_per_cm3": 6.1e+20, "valence_top_at": "near k = (1.02, 0, −0.26)", "distance_to_the_next_valence_band_of_its_spin_eV": 0.75}, "structure": {"cell": {"a": 9.919, "b": 8.434, "c": 5.666, "beta": 108.06}, "sites": [["Li", "4e", 0, 0.2205, 0.25], ["Mn", "4e", 0, 0.5817, 0.25], ["Ge", "8f", 0.2062, 0.0916, 0.7392], ["O", "8f", 0.1084, 0.4071, 0.1678], ["O", "8f", 0.1335, 0.0261, 0.4273], ["O", "8f", 0.1417, 0.2822, 0.7141]], "relaxed_in": "r²SCAN+U (U = 1.7 eV on Mn)", "starting_structure": "a calculated one from the Alexandria database"}, "ground_state": {"method": "r²SCAN+U", "program": "dft", "energy_above_hull_meV_per_atom": 26, "magnetic_order": "antiferromagnetic"}, "notes_on_the_results": {"notes": ["The gap of these bands, 1.76 eV, is well under HSE06's, 3.32, but HSE06 can overstate the gaps of such compounds, so either may be the nearer."], "on_the_method": {"known_error": "We have no test on magnets or on bands as narrow as its holes', whose masses depend strongly on the functional and the U, and whose real carriers often hop as small polarons."}}, "run_times": {"this_property": ["r²SCAN+U single point with band energies, 6 runs (20 atoms, 175 k-points, spin-polarised): from 17 s (bands at 1 k-point) to 3.5 min (bands at 320 k-points) on 16 vCPUs, summing to 8.8 min.", "BoltzTraP2, band interpolation and Boltzmann transport (20 atoms, 4 bands, 596 irreducible k-points): 8 s on 4 vCPUs (AMD EPYC).", "Together these used 2.4 vCPU-hours."]}}